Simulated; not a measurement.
{"formula": "Ti3Si", "space_group": "I-4", "property": "Bader charges", "method": {"name": "r²SCAN, with Bader's analysis of the density", "program": "our DFT code", "known_error": "In our tests on over 100 crystals, our DFT code's and VASP's mean charges of an element differed by 0.01 e in the median, and by about 0.3 e at most, in perchlorates, where our DFT code's match a calculation with all the electrons."}, "notes": ["Sites are numbered by element in the order of the structure's list, and are given only where an element's atoms differ by 0.05 e or more.", "A Bader charge is not an oxidation state: in a salt it's usually smaller, and in an alloy it also counts how the atoms share the space.", "Our own script averages the atoms' charges, and gives any maximum of the density on a bond between two like atoms of a non-metal or metalloid to those atoms.", "Electrons between the atoms, as in an electride, count as an atom's unless the density has a maximum there."], "caution": "The crystal's structure or ground state is in some doubt; see the notes after the results.", "structure": {"cell": {"a": 10.122, "c": 5.082}, "sites": [["Ti", "8g", 0.028, 0.1422, 0.2302], ["Ti", "8g", 0.0822, 0.6093, 0.0256], ["Ti", "8g", 0.1847, 0.7179, 0.4957], ["Si", "8g", 0.038, 0.208, 0.7234]], "relaxed_in": "r²SCAN", "starting_structure": "a calculated one from the Alexandria database"}, "values": {"mean_charges_e": {"Ti": 0.74, "Si": -2.23}, "charges_of_unlike_sites_e": {"Ti1": 0.96, "Ti2": 0.61, "Ti3": 0.66}, "mean_basin_volumes_Å3": {"Ti": 13.7, "Si": 23.9}}, "ground_state": {"method": "r²SCAN", "program": "our DFT code", "energy_above_hull_meV_per_atom": 23, "magnetic_order": "antiferromagnetic"}, "notes_on_the_results": {"notes": ["The remaining notes are on the crystal's structure and ground state.", "Another structure of this formula, one from the Materials Project in space group P4_2/n, lies 15 meV per atom below the crystal.", "DFT often gives a metal weak moments that the real one lacks, so this one's may not be real."]}, "run_times": {"this_property": ["Our DFT code, r²SCAN single point with Bader charges (16 atoms, 375 k-points, spin-polarised): 3.6 min on 16 vCPUs (AMD EPYC)."]}}